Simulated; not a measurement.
{"formula": "Ge3N4", "space_group": "P31c", "property": "point defect", "of": {"defect": "S on N's site", "site": ["N", "6c", 0.0032, 0.6835, 0.0428]}, "method": {"name": "HSE06 supercell at one k-point, with the atoms held where r²SCAN left them after a search in PBEsol, and corrected for its size", "program": "VASP 6.6.1, with our DFT code for the band gap and the permittivities, and pydefect 0.10.1 for the correction", "known_error": "Twenty donors' levels were 0.13 eV from measured ones on average, but the eight deeper than 0.1 eV were 0.3 off and the worst 1.2."}, "notes": ["VASP then ran HSE06 on six of the defect's structures and on the perfect cell, with the atoms held. Those are the states that were stable in r²SCAN or might become so, and the hybrid hasn't tested any other charge. The valence-band top is the perfect cell's highest level, moved by r²SCAN's step from its k-point to the true top, and the gap of 3.8 eV is HSE06's by our DFT code.", "Only the nearest neighbours are listed, so longer bonds may be left out.", "The remaining notes are on the crystal's structure and ground state.", "The gap in r²SCAN is typically 20 to 30% too narrow, by our tests."], "caution": "Some of these results are doubtful; see the notes after them.", "structure": {"cell": {"a": 8.215, "c": 5.94}, "sites": [["Ge", "6c", 0.0823, 0.5115, 0], ["Ge", "6c", 0.0859, 0.8326, 0.2963], ["N", "2a", 0, 0, 0.2972], ["N", "2b", "1/3", "2/3", 0.9391], ["N", "6c", 0.0032, 0.6835, 0.0428], ["N", "6c", 0.0447, 0.3884, 0.2722]], "relaxed_in": "r²SCAN", "starting_structure": "a calculated one from the Materials Project"}, "values": {"host_band_gap_eV": 3.8, "stable_charges": null, "transition_levels": [{"charges": "+1/-1", "above_valence_band_eV": null, "below_conduction_band_eV": null}]}, "ground_state": {"method": "r²SCAN", "program": "our DFT code", "energy_above_hull_meV_per_atom": 0, "magnetic_order": "none"}, "notes_on_the_results": {"notes": ["Charges from +1 to −3 were calculated, in a supercell of 84 atoms whose images lie 10.1 Å apart. There, at one mean-value k-point, away from Γ, VASP relaxed 24 defect structures with PBEsol, and then, with r²SCAN, the best at each charge that the defect held. A relaxation stops, often at its first step in the second functional, once it is predicted to gain under 4 meV more in the first or 8 meV in the second, and that gain is counted. One that runs out of steps may have up to 50 meV left. The size correction (after Kumagai and Oba) uses a static permittivity of 9.1 to 9.2 by axis. Of three sites it is on the one that is lowest at a charge of +1, by 0.24 and 0.71 eV in PBEsol. Its other charges were started only there, and on another site its levels may differ. Of the four sites that N has, only three were calculated.", "As the Fermi level rises through the gap, the defect's charge seems to go from +1 to −1. (+1/−1) isn't settled: at a charge of 0, the study in r²SCAN, with self-interaction taken out, traps its electron, and the hybrid binds it less than that study does, and by under 0.6 eV if at all, on a structure from that study. Whatever that state's energy, the charges +1 and −1 cross 3.24 eV above the valence-band top and 0.56 eV below the conduction-band bottom, so the donor level is at least that deep. The charge of −1 may not be stable at all, since the state at a charge of 0 may lie lower.", "Counting from the valence-band top, the study from r²SCAN's energies, in the same gap, has (+1/−1) at 3.10 eV; (−1/−2) at 3.78 eV.", "At a charge of +1, it has 3 Ge at 2.20 to 2.25 Å, where N had 3 Ge at 1.84 Å, and lies 0.6 Å off the site. At a charge of −1, it has 2 Ge at 2.19 to 2.24 Å, where N had 3 Ge at 1.84 Å (of which 1 Ge is now 3.15 Å away), and lies 1.7 Å off the site.", "These further numbers aren't settled. A state at a charge of 0 isn't counted, since a carrier is bound less than in r²SCAN with its self-interaction taken out. If it is counted, then by HSE06's own states, at +1, 0, −1, −2 and −3, the metastable (+1/0) lies 0.20 eV below the conduction-band bottom.", "HSE06 often makes so wide a gap too narrow, by a few tenths of an eV or, in the widest, by over 2 eV, so levels may lie further from one edge or both than is given, and one just inside the true gap may be missed."]}, "run_times": {"this_property": ["Our DFT code, r²SCAN single point (28 atoms, 36 k-points): 20 s on 4 vCPUs (AMD EPYC).", "Our DFT code, HSE06 single point with band energies (28 atoms, 36 k-points, bands at 1 k-point): 1.8 min on 16 vCPUs (AMD EPYC).", "Our DFT code, r²SCAN single point with band energies (28 atoms, 80 k-points, bands at 4 k-points): 23 s on 4 vCPUs (AMD EPYC).", "Our DFT code, r²SCAN DFPT Γ-point phonons, permittivity and Born charges with their ground state (28 atoms, 80 k-points, further k-points of its own for the field's response): 2.8 min on 16 vCPUs (AMD EPYC).", "pydefect, finite-size charge corrections, 34 runs: 2 to 5 s each on 4 vCPUs (AMD EPYC), summing to 89 s.", "Its runs, timed or not, include those on the perfect crystal, and the semilocal search for the defect's structures."]}}